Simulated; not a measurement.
{"formula": "Ag2Zn2F7", "space_group": "P-1", "property": "relaxed structure and formation energy", "method": {"name": "r²SCAN", "program": "dft", "known_error": "On oxides and halides in our tests, it missed measured formation enthalpies by 0.07 eV per atom and volumes by 1% on average. Its competing phases and elements may have used any of our builds. Put on one zero, their energies agreed within 0.13 meV per atom in nine of ten, but about one magnetic run in fifty ended in another state."}, "notes": ["A learned potential took the relaxation's first steps, and DFT finished it. No distortion of lower symmetry was looked for, except any that an order of spins or orbitals brings, so the crystal may be unstable against one.", "The hull is built from a list of measured and predicted phases of these elements, in the same method. Most of those were relaxed by a learned potential and then loosely by DFT, which in a few left the potential's cell as it was.", "In our tests the cohesive energies of 22 transition metals missed by 0.4 eV per atom on average, and a compound carries its elements' errors in proportion.", "A label such as F1 counts that element's sites, in the structure's order.", "The formation energy is relative to fcc Ag, hcp Zn and F₂ molecules.", "r²SCAN can choose the wrong magnetic order, or give one to a crystal that really has none."], "caution": "Some of these results are doubtful; see the notes after them.", "values": {"formation_energy_eV_per_atom": -1.909, "energy_above_hull_meV_per_atom": 82, "cohesive_energy_eV_per_atom": 3.26, "band_gap_eV": 0.27, "gap_is_direct": false, "least_direct_gap_eV": 0.34, "density_g_per_cm3": 5.1, "volume_Å3_per_atom": 14.2, "magnetic_order": "ferromagnetic", "kind_of_order_is_decided_in_this_method": false, "net_moment_μB_per_formula_unit": 1.0, "dimensions_of_bonding": 3, "is_polar": false, "nearest_neighbours_Å": {"Zn–F": 1.96, "Ag–F": 2.17}, "neighbours": {"Ag": "6 F at 2.17 to 2.51 Å", "Zn": "6 F at 1.96 to 2.17 Å", "F1": "2 Zn at 1.97 Å (180° apart)", "F2": "2 Zn at 2.07 and 2.17 Å and 2 Ag at 2.27 and 2.37 Å", "F3": "1 Zn at 1.99 Å and 2 Ag at 2.17 and 2.22 Å", "F4": "2 Zn at 1.96 and 2.17 Å (103° apart) and 2 Ag at 2.43 and 2.51 Å"}, "shortest_distances_of_other_pairs_Å": {"Zn–Zn": 3.23, "Ag–Ag": 3.45, "Ag–Zn": 3.52}, "lowest_mixture_of_other_formulas": [{"formula": "AgZnF3", "space_group": "R-3c", "share_of_atoms": 0.455, "formation_energy_eV_per_atom": -2.028, "structure_is_by_analogy": true}, {"formula": "AgF2", "space_group": "Pbca", "share_of_atoms": 0.273, "formation_energy_eV_per_atom": -1.328, "structure_is_from": "the Materials Project"}, {"formula": "ZnF2", "space_group": "P4_2/mnm", "share_of_atoms": 0.273, "formation_energy_eV_per_atom": -2.591, "structure_is_from": "the Materials Project"}], "energy_above_that_mixture_meV_per_atom": 82}, "structure": {"cell": {"a": 5.279, "b": 5.367, "c": 5.688, "alpha": 80.65, "beta": 82.02, "gamma": 81.41}, "sites": [["Ag", "2i", 0.2729, 0.28, 0.5235], ["Zn", "2i", 0.2341, 0.6847, 0.9605], ["F", "1a", 0, 0, 0], ["F", "2i", 0.008, 0.5302, 0.7661], ["F", "2i", 0.437, 0.9112, 0.7183], ["F", "2i", 0.4782, 0.5898, 0.2005]], "relaxed_in": "r²SCAN", "before_relaxation": {"source": "a calculated one from the Alexandria database", "space_group": "C2/m", "cell": {"a": 7.147, "b": 8.512, "c": 5.663, "beta": 92.41}, "sites": [["Ag", "4g", 0, 0.2832, 0], ["Zn", "4i", 0.2677, 0, 0.4318], ["F", "2c", 0, 0, 0.5], ["F", "4i", 0.4298, 0, 0.7143], ["F", "8j", 0.2454, 0.3085, 0.7689]]}}, "notes_on_the_results": {"notes": ["The crystal's relaxation began in space group C2/m with 11 atoms in the primitive cell, and didn't keep that symmetry.", "Through its 6 F, Ag shares edges with 3 Ag and 3 Zn, and corners with 4 Zn. Through its 6 F, Zn shares edges with 3 Ag and 2 Zn, and corners with 4 Ag and 1 Zn (Zn–F–Zn 180°).", "Another structure of this formula, one from Alexandria in space group Fd-3m, lies 71 meV per atom below the crystal. That structure has a formation energy of −1.980 eV per atom and 12.7 Å³ per atom, and is listed with 22 atoms in its primitive cell. On its own mesh of k-points, that structure's gap is zero in r²SCAN (a full calculation may find another magnetic order, and a gap that differs by about 1 eV).", "The magnetic order is undecided, since the lowest states are too close to rank with confidence.", "The gap depends on the order: in r²SCAN and on the same k-points, another state, with opposed spins and no net moment, has a gap that is 0.17 eV wider.", "The band gap is indirect, from the zone-boundary point k = (0, 0.5, 0) to the zone-boundary point k = (0, 0.5, 0.5). Both edges of the gap belong to the minority spin. The least direct gap within one spin lies at the zone-boundary point k = (0, 0.5, 0). Here k is in the reciprocal axes of the conventional cell.", "Without a U, the gap in r²SCAN of a compound with moments on an open d shell can be several times too narrow."]}, "run_times": {"relaxation_and_ground_state": ["The learned potential PET-MAD, first guess at the structure, which DFT may not use (11 atoms): 12 s on 4 vCPUs (AMD EPYC).", "r²SCAN single point, 9 runs (11 atoms): from 4 s (120 k-points, light settings) to 44 s (120 k-points, spin-polarised, light settings) on 4 vCPUs, summing to 4.0 min.", "r²SCAN single point, 30 runs (spin-polarised): from 5 s (22 atoms, 4×4×4 k-mesh, light settings) to 82 s (44 atoms, 180 k-points) on 16 vCPUs, summing to 11 min.", "r²SCAN relaxation, 7 runs (spin-polarised): from 18 s (22 atoms, 147 k-points, 7 steps) to 83 s (22 atoms, 64 k-points, 12 steps) on 16 vCPUs, summing to 4.0 min.", "r²SCAN single point with band energies, 3 runs (11 atoms, 280 k-points, spin-polarised): from 25 s (bands at 15 k-points) to 49 s (bands at 437 k-points) on 16 vCPUs (Intel Xeon), summing to 1.7 min.", "Together these used 4.7 vCPU-hours."]}}